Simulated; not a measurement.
{"formula": "LiSr3IrO6", "space_group": "C2/c", "property": "magnetic ground state among collinear orders", "method": {"name": "r²SCAN", "program": "The DFT code, and the DFT code for spin–orbit coupling, in r²SCAN's locally collinear form", "known_error": "On insulators without a U in our tests, it told rightly whether a magnet has a net moment or is an antiferromagnet in 124 of 135, missed measured ordered moments by 0.4 μB on average, and gave an order to 9 of 22 that really have none. Its competing phases and elements may have used one too. Put on one zero, their energies agreed within 0.13 meV per atom in nine of ten, but about one magnetic run in fifty ended in another state."}, "notes": ["The moments are spins alone, and a site's is that within a sphere whose radius is about 0.4 of its atom's shortest bond. That holds only a third to three quarters of a 4d or 5d ion's spin.", "A label such as O2 counts that element's sites, in the structure's order.", "The values with spin–orbit coupling rest on a further run, with no atom moved and the spins started along c. All the others leave it out.", "The magnetic orders were compared without spin–orbit coupling, which is strong on Ir, and can change which is lowest."], "caution": "Some of these results are doubtful; see the notes after them.", "structure": {"cell": {"a": 9.163, "b": 9.646, "c": 6.757, "beta": 92.5}, "sites": [["Li", "4e", 0, 0.7391, 0.25], ["Sr", "4e", 0, 0.3924, 0.25], ["Sr", "8f", 0.1842, 0.0713, 0.3934], ["Ir", "4c", 0.25, 0.25, 0], ["O", "8f", 0.0721, 0.1524, 0.0553], ["O", "8f", 0.1297, 0.4138, 0.9137], ["O", "8f", 0.2264, 0.1843, 0.7184]], "relaxed_in": "r²SCAN", "starting_structure": "a calculated one from the Materials Project"}, "values": {"magnetic_order": "antiferromagnetic", "kind_of_order_is_decided_in_this_method": true, "net_moment_μB_per_formula_unit": 0.0, "site_moments_μB": {"Ir": [0.8, -0.8], "O2": [0.07, -0.07], "O3": [0.06, -0.06], "O1": [0.17, -0.17]}, "with_spin_orbit": {"sizes_of_spin_moments_μB": {"Ir": 0.71, "O": {"from": 0.05, "to": 0.16}}}, "without_it_on_the_same_k_points": {"sizes_of_spin_moments_μB": {"Ir": 0.81, "O": {"from": 0.06, "to": 0.17}}}, "list_of_orders_from_another_structure_or_filling": [{"order": "parallel spins", "energy_meV_per_magnetic_atom": 0}, {"order": "the ground state's order (spins opposed in all of the Ir–Ir pairs at 5.55 Å, 1/3 at 5.86 Å and 2/3 at 6.68 Å)", "energy_meV_per_magnetic_atom": 15.7}, {"order": "spins opposed in half of the Ir–Ir pairs at 5.55 Å, 1/6 at 5.86 Å and 1/3 at 6.68 Å", "energy_meV_per_magnetic_atom": 21}, {"order": "spins opposed in none of the Ir–Ir pairs at 5.55 Å, 2/3 at 5.86 Å and 2/3 at 6.68 Å", "energy_meV_per_magnetic_atom": 22}]}, "measured": ["Measurements find no magnetic order (for the crystal whose published structure has space group R-3c; quoted by Bhowal and Dasgupta, arXiv:2108.04158, 2021)."], "ground_state": {"method": "r²SCAN", "program": "The DFT code, and the DFT code for spin–orbit coupling, in r²SCAN's locally collinear form", "energy_above_hull_meV_per_atom": 0}, "notes_on_the_results": {"notes": ["By their coarse meshes of k-points, the list's energies can be several meV off.", "The runs in the list of orders had another structure, spin state or filling of the orbitals than the ground state, so their energies don't measure the coupling of its spins.", "The crystal's relaxation began in space group R-3c with 22 atoms in the primitive cell, and didn't keep that symmetry.", "Spins are opposed in all of the Ir–Ir pairs at 5.57 Å and in all at 5.81 Å. The spins form alternating (100) layers, 4.6 Å apart.", "This is the lowest state found from ten collinear starts. The list's distances and energies, per Ir, are from rougher runs with fewer k-points, on the structure to which parallel spins first relaxed. With the two compared states relaxed and with the full k-points, this state lies 7.3 meV per Ir below parallel spins. The list leaves out further states, from +27 up. In the list, the states at 0, +21 and +22 are metals.", "This order ends lower than in the list, after a relaxation that strains the crystal by up to 1.3% and shifts atoms by up to 0.11 Å.", "The starting structure's symmetry leaves electrons in a partly filled degenerate level, which this order's lower symmetry splits. Parallel spins weren't found with the same distortion, so the small difference between the two may hold more than a coupling of the spins.", "Without a U, the gap in r²SCAN of a compound with moments on an open d shell can be several times too narrow.", "By the formula's charges, its Ir has four 5d electrons, and in an octahedron spin–orbit coupling usually leaves such an ion with no moment (J = 0). So the real crystal may well have no moments on Ir, and no order of them. In our tests K₂OsBr₆ and Ba₂YIrO₆ kept their moments even with the coupling, though both are really non-magnetic (Warzanowski et al., doi:10.1103/PhysRevB.108.125120, 2023; and Hammerath et al., arXiv:1707.06027, 2017).", "The two runs' gaps are 0.47 eV with the coupling and 0.39 eV without it, and the gap that is given adds that change to the ground state's own. With the coupling, single spins ended up to 34° from their starting order and axis, so its changes include that.", "With spin–orbit coupling, Ir's spin density can point many ways within each atom, and r²SCAN has no unique form for that. The run with it takes the locally collinear form, which follows the spin's direction at each point. The gap and Ir's spin can depend strongly on that choice, and on the code. The projected form, which is the DFT code's default and takes only the spin along one axis, tends to give narrower gaps, and the multicollinear form wider ones. None is known to be the most accurate.", "The integral of the spin density's size, whatever its direction, is 1.78 μB per formula unit with the coupling and 1.99 without it."]}}